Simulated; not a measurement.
{"formula": "La3O2N", "space_group": "Pnma", "property": "band gap", "method": {"name": "HSE06, without phonons or spin–orbit coupling", "program": "dft", "known_error": "In our tests HSE06 closed several narrow gaps, of up to 0.3 eV, and an optical one of 0.75 eV. A zero can also be false where the real crystal has a lower symmetry."}, "notes": ["The calculation keeps the crystal's symmetry, so it could miss a gap that needs orbitals or charges to order, or atoms to pair."], "values": {"band_gap_eV": 0.0}, "structure": {"cell": {"a": 7.342, "b": 5.203, "c": 11.019}, "sites": [["La", "4c", 0.1236, 0.25, 0.0819], ["La", "4c", 0.1243, 0.25, 0.7504], ["La", "4c", 0.1276, 0.25, 0.4188], ["O", "4c", 0.3749, 0.25, 0.2535], ["O", "4c", 0.3757, 0.25, 0.9162], ["N", "4c", 0.3714, 0.25, 0.5807]], "relaxed_in": "r²SCAN", "starting_structure": "a calculated one from the Alexandria database"}, "ground_state": {"method": "r²SCAN", "program": "dft", "energy_above_hull_meV_per_atom": 13, "band_gap_eV": 0.0, "magnetic_order": "none"}, "notes_on_the_results": {"notes": ["The remaining notes are on the crystal's structure and ground state.", "The crystal lies 13 meV per atom above another structure of this formula, one built by analogy with a form of Ce₃O₂N, in space group Fddd."]}, "run_times": {"this_property": ["HSE06 single point with band energies (24 atoms, 40 k-points, bands at 7 k-points): 34 s on 32 vCPUs (Intel Xeon)."]}}